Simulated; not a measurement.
{"formula": "SrWON2", "space_group": "P1", "property": "point defect", "of": {"defect": "Mn on W's site", "site": ["W", "1a", 0.1028, 0.1576, 0.6115]}, "method": {"name": "r²SCAN supercell at one k-point, searched from several starting structures in PBEsol, relaxed in VASP, given its energies by single points in our DFT code, corrected for its size, and set against HSE06's band edges", "program": "VASP 6.6.1 for the supercells' structures, with our DFT code for their energies, our DFT code for the band edges and the permittivity, and pydefect 0.10.1 for the correction", "known_error": "Twenty-nine levels of Ti to Cu, nearly all in tetrahedral semiconductors, were 0.2 eV from measured ones on average, but both in gaps of over 3.5 eV were 0.8 too high; formation energies were 0.5 eV off for Schottky and Frenkel pairs, nearly all in halides, and a like calculation of neutral oxygen vacancies was 0.8 eV off. All those tests but the oxygen vacancies' had VASP's energies for the supercells, and not our DFT code's. The cells weren't relaxed again in our DFT code, which would usually change the energies only slightly. A capture's relaxation and emission peak are more sensitive to that."}, "caution": "Some of these results are doubtful; see the notes after them.", "values": {"host_band_gap_eV": 1.41, "stable_charges": [1, -1, -2], "further_charges_may_be_stable": true, "transition_levels": [{"charges": "+1/-1", "above_valence_band_eV": 0.48, "below_conduction_band_eV": 0.93}, {"charges": "-1/-2", "above_valence_band_eV": 0.67, "below_conduction_band_eV": 0.74}], "formation_energy_with_fermi_level_at_valence_band_top_eV": {"+1": 3.45, "0": 3.96, "-1": 4.41, "-2": 5.08, "-3": 6.68}, "formation_energy_with_fermi_level_in_mid_gap_eV": 3.67, "growth_for_these_energies": {"chemical_potentials_from_elements_at_0_K_eV": {"Mn": -0.85, "W": -0.61}, "in_equilibrium_with": ["solid W₂N₃ from the Materials Project", "solid Sr₃W₂N₆ (structure by analogy)", "solid Sr₂W₂O₃N₃ from our own calculations", "solid MnWN₂ from our own calculations"]}, "unpaired_electrons": {"+1": 0, "-1": null, "-2": 3}, "capture_of_a_carrier": {"charge_before": -1, "captures": "electron", "zero_phonon_line_eV": 0.74, "relaxation_energy_eV": 0.76, "mean_phonon_energy_meV": 41, "huang_rhys_factor": 18.5, "classical_barrier_to_nonradiative_capture_eV": 0.0, "emission_peak_if_radiative_eV": null, "emission_width_at_300_K_eV": null}}, "structure": {"cell": {"a": 5.613, "b": 5.664, "c": 9.802, "alpha": 74.53, "beta": 73.71, "gamma": 60.72}, "sites": [["Sr", "1a", 0, 0, 0], ["Sr", "1a", 0.2345, 0.2729, 0.2445], ["Sr", "1a", 0.4874, 0.5349, 0.4836], ["Sr", "1a", 0.7432, 0.7678, 0.7451], ["W", "1a", 0.1028, 0.1576, 0.6115], ["W", "1a", 0.386, 0.3946, 0.8575], ["W", "1a", 0.6352, 0.6164, 0.1075], ["W", "1a", 0.8409, 0.9211, 0.3731], ["O", "1a", 0.2469, 0.7507, 0.2658], ["O", "1a", 0.2693, 0.1867, 0.7797], ["O", "1a", 0.4949, 0.0039, 0.036], ["O", "1a", 0.773, 0.7159, 0.2675], ["N", "1a", 0.0091, 0.5044, 0.5214], ["N", "1a", 0.2609, 0.7146, 0.7431], ["N", "1a", 0.4762, 0.5272, 0.0013], ["N", "1a", 0.5114, 1.0057, 0.5053], ["N", "1a", 0.7396, 0.2472, 0.2466], ["N", "1a", 0.7596, 0.2258, 0.7665], ["N", "1a", 0.9836, 0.507, 1.0007], ["N", "1a", 0.9972, 0.029, 0.4967]], "relaxed_in": "r²SCAN", "starting_structure": "a calculated one from the Open Quantum Materials Database"}, "ground_state": {"method": "r²SCAN", "program": "our DFT code", "energy_above_hull_meV_per_atom": 0, "magnetic_order": "none"}, "notes_on_the_results": {"notes": ["Those differ slightly, which adds to the error of any difference between the runs, and can by itself fail a check.", "Charges from +1 to −3 were calculated, in a supercell of 60 atoms whose images lie 9.7 Å apart. There, at one mean-value k-point, away from Γ, VASP relaxed 33 defect structures with PBEsol, and then, with r²SCAN, the best at each charge that the defect held. A relaxation stops, often at its first step in the second functional, once it is predicted to gain under 4 meV more in the first or 8 meV in the second, and that gain is counted. One that runs out of steps may have up to 50 meV left. The size correction (after Kumagai and Oba) uses a static permittivity of 26 to 74 by axis. Of three sites it is on the one that is lowest at a charge of +1, by 0.36 and 0.54 eV in PBEsol. Its other charges were started only there, and on another site its levels may differ. Of the four sites that W has, only three were calculated.", "Aligned by the mean electrostatic potential, HSE06's valence-band top lies 0.45 eV below r²SCAN's, and its conduction-band bottom 0.13 eV above r²SCAN's, whose gap is 0.82 eV with the supercell's settings. These values leave out spin–orbit coupling, which narrows the ground state's gap by 0.02 eV. Unless it is said below, a deep level stays put while those edges move, so its depth changes by that edge's shift.", "The formation energies and levels are from single points in our DFT code with r²SCAN, at the same k-point, on the structures that VASP relaxed: the perfect cell's and the defect's at charges of +1, 0, −1, −2 and −3. The elements' energies are our DFT code's too, as the chemical potentials are. The structures, the spins, the orbitals that decide which states count and the relaxation that follows a capture are VASP's. So are r²SCAN's own gap and band edges above.", "The level (+1/−1) takes more than one electron at once, but there the charge 0 lies 0.03 eV higher, so near that a negative U isn't shown.", "At a charge of +1, it has 4 N at 1.63 to 2.24 Å, where W had 4 N at 1.80 to 2.07 Å and 1 O at 2.19 Å (of which 1 O is now 2.46 Å away), and lies 0.3 Å off the site. At a charge of −1, with two unpaired electrons and 76% of the atoms' spin on one Mn, it has 4 N at 1.76 to 2.03 Å and 1 O at 2.18 Å, where W had 4 N at 1.80 to 2.07 Å and 1 O at 2.19 Å. At a charge of −2, with three unpaired electrons and 87% of the atoms' spin on one Mn, it has 5 N at 1.86 to 2.13 Å and 1 O at 2.09 Å, where W had 4 N at 1.80 to 2.07 Å and 1 O at 2.19 Å.", "By these energies the crystal can't form from N₂ and O₂ at 1000 K and 1 bar (−1.03 eV for N and −1.10 eV for O), so the growth that needs the least of those gases is taken, whether or not it is the best.", "At a charge of −1 the defect can capture an electron from the conduction-band bottom, which frees 0.74 eV. The atoms then move, by 5.6 amu^½ Å in mass-weighted distance, and give 0.76 eV to phonons, which is more than that, so it gives off no light. Of that relaxation, 0.33 eV is the correction for the cell's size, mostly for the ions' polarisation beyond it. The motion and its forces are only those within the cell. By the forces that set off that motion, the phonons' mean energy is 41 meV, and so the Huang–Rhys factor is 19. The two states' parabolas cross 0.00 eV up, which is the classical barrier to capture without light. Any error in HSE06's gap passes into these energies. Stiff modes rule the phonons' mean energy, so the Huang–Rhys factor is a lower bound. This isn't the light of a transition within Mn's own d or f shells, which wasn't calculated. In our tests in GaN, this method's emission peaks were 0.15 to 0.9 eV too low.", "Where Mn has a partly filled d or f shell, its levels are less sure, since r²SCAN misplaces such a shell. The spin isn't settled, since with four unpaired electrons the charge of −1 lies only about 0.15 eV higher than with two.", "At a charge of −3, where it isn't stable, the last carriers may be the band's own, which only so small a cell holds near the defect. Only the nearest neighbours are listed, so longer bonds may be left out.", "The remaining notes are on the crystal's structure and ground state.", "At its size, the gap in r²SCAN is typically 20 to 40% too narrow, by our tests, and can be under half the real one."]}, "run_times": {"this_property": ["Our DFT code, r²SCAN single point (20 atoms, 32 k-points): 16 s on 4 vCPUs (AMD EPYC).", "Our DFT code, HSE06 single point with band energies (20 atoms, 75 k-points, bands at 1 k-point): 3.2 min on 32 vCPUs (AMD EPYC).", "Our DFT code, r²SCAN single point with band energies (20 atoms, 75 k-points, bands at 4 k-points): 12 s on 16 vCPUs (AMD EPYC).", "Our DFT code, r²SCAN DFPT Γ-point phonons, permittivity and Born charges with their ground state (20 atoms, 108 k-points, further k-points of its own for the field's response): 4.7 min on 16 vCPUs (AMD EPYC).", "pydefect, finite-size charge corrections, 33 runs: 2 to 5 s each on 4 vCPUs, summing to 78 s.", "Our DFT code, r²SCAN single point, 6 runs (60 atoms, 1 k-point): from 21 s to 91 s (spin-polarised) on 4 vCPUs (Intel Xeon), summing to 5.7 min.", "Its runs, timed or not, include those on the perfect crystal, and any on an element, but not those behind its hull of competing phases."]}}